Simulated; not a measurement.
{"formula": "MgMn4Rh5", "space_group": "P4/mmm", "property": "plasma frequency and Fermi velocity", "method": {"name": "r²SCAN", "program": "The DFT code and BoltzTraP2 26.3.1", "known_error": "In our tests on 28 metals, its plasma frequencies missed the measured ones by 13% in the median and were mostly too high, most of all in the magnets Fe and FeSn, at 1.7 and 2.6 times the measured."}, "notes": ["BoltzTraP2 interpolated the bands from 3322 irreducible k-points. The sums over the Fermi surface are at 300 K, without spin–orbit coupling. The plasma frequency is Drude's, unscreened. All electrons are taken to have one mean free path λ, which isn't calculated. Correlations that make electrons heavier are left out.", "These are the figures of the magnetic order that is given, and can change much with that order.", "The remaining notes are on the crystal's structure and ground state.", "r²SCAN can give a metal moments that are too large, or that the real one lacks, and can choose the wrong order.", "r²SCAN's large moments on Mn made several metals' volumes over 5% too large in our tests."], "structure": {"cell": {"a": 3.041, "c": 15.147}, "sites": [["Mg", "1a", 0, 0, 0], ["Mn", "2g", 0, 0, 0.2026], ["Mn", "2g", 0, 0, 0.4007], ["Rh", "1d", 0.5, 0.5, 0.5], ["Rh", "2h", 0.5, 0.5, 0.1058], ["Rh", "2h", 0.5, 0.5, 0.3024]], "relaxed_in": "r²SCAN", "starting_structure": "a calculated one from the Alexandria database"}, "values": {"plasma_frequency_eV": 4.18, "rms_fermi_velocity_1e5_m_per_s": 3.73, "resistivity_times_mean_free_path_1e-16_ohm_m2": 12.6, "lowest_plasma_frequency_eV": 1.7, "highest_plasma_frequency_eV": 4.97, "resistivity_times_mean_free_path_along_best_axis_1e-16_ohm_m2": 8.91, "resistivity_times_mean_free_path_along_worst_axis_1e-16_ohm_m2": 77.0}, "ground_state": {"method": "r²SCAN", "program": "dft", "energy_above_hull_meV_per_atom": 2, "magnetic_order": "antiferromagnetic"}, "notes_on_the_results": {"notes": ["The plasma frequency is 4.97 eV in the ab plane and 1.70 along c, with a root mean square of 4.18. On their own k-mesh, these sums have 0.67 states per eV and atom at the Fermi level.", "The resistivity times λ is 8.91 × 10⁻¹⁶ Ω m² in the ab plane and 77.0 along c, with a harmonic mean of 12.6."]}, "run_times": {"this_property": ["r²SCAN single point with band energies, 33 runs (20 atoms, 324 k-points, spin-polarised): from 22 s (bands at 42 k-points) to 2.4 min (bands at 255 k-points) on 16 vCPUs, summing to 37 min.", "BoltzTraP2, band interpolation and Boltzmann transport, 5 runs (20 atoms, 44 bands): from 6 s (42 irreducible k-points) to 31 s (1,328 irreducible k-points) on 4 vCPUs (AMD EPYC), summing to 69 s.", "BoltzTraP2, band interpolation and Boltzmann transport (20 atoms, 44 bands, 3,322 irreducible k-points): 78 s on 32 vCPUs (Intel Xeon).", "Together these used 11 vCPU-hours."]}}